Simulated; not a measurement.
{"formula": "BaCuP2O7", "space_group": "P-1", "property": "Raman spectrum", "method": {"name": "harmonic modes at Γ, from force constants by displacements in r²SCAN, and Raman tensors by perturbation theory in PBEsol, with Placzek's formula for a powder's areas at 532 nm and 300 K, off resonance", "program": "The DFT code, with our own scripts for the modes, their symmetries and their areas", "known_error": "In our tests on 11 magnets with a gap, ten of them with a U, half of 62 measured Raman lines were met within 1.2%, and nine in ten within 3.8%."}, "notes": ["Strongest means of largest area. Widths aren't calculated, and a narrow line may stand taller.", "At third order the DFT code takes a magnet only in a GGA without a U, whose gap is usually far too narrow, and the response may then be several times too large. So the lines' areas, the permittivity and any longitudinal frequency are unsettled, and nothing that rests on them counts as a value.", "Only a few kinds of bond are examined in naming a mode's motion, so it may also stretch others.", "Scattering by magnons is left out.", "The remaining notes are on the crystal's structure and ground state.", "r²SCAN can choose the wrong magnetic order, or give one to a crystal that really has none."], "caution": "Some of these results are doubtful; see the notes after them.", "values": {"lines_allowed_by_symmetry": 33, "strongest_line_cm-1": null, "strongest_line_percent_of_area": null, "strongest_line_efficiency_1e-9_per_cm_per_sr": null, "total_efficiency_1e-9_per_cm_per_sr": null, "lines": [{"frequency_cm-1": 60, "symmetry": "Ag", "area_percent_of_strongest": null, "kinetic_energy_and_motion": "Ba 59%, O 21%"}, {"frequency_cm-1": 71, "symmetry": "Ag", "area_percent_of_strongest": null, "kinetic_energy_and_motion": "Ba 64%, O 17%"}, {"frequency_cm-1": 92, "symmetry": "Ag", "area_percent_of_strongest": null, "kinetic_energy_and_motion": "Ba 44%, Cu 25%, O 21%"}, {"frequency_cm-1": 104, "symmetry": "Ag", "area_percent_of_strongest": null, "kinetic_energy_and_motion": "O 36%, Cu 31%, Ba 24%"}, {"frequency_cm-1": 117, "symmetry": "Ag", "area_percent_of_strongest": null, "kinetic_energy_and_motion": "O 52%, Ba 25%, P 20%"}, {"frequency_cm-1": 119, "symmetry": "Ag", "area_percent_of_strongest": null, "kinetic_energy_and_motion": "Ba 32%, Cu 30%, O 28%"}, {"frequency_cm-1": 132, "symmetry": "Ag", "area_percent_of_strongest": null, "kinetic_energy_and_motion": "O 35%, Ba 29%, Cu 23%"}, {"frequency_cm-1": 141, "symmetry": "Ag", "area_percent_of_strongest": null, "kinetic_energy_and_motion": "O 79%; bends P₂O₇ groups"}, {"frequency_cm-1": 171, "symmetry": "Ag", "area_percent_of_strongest": null, "kinetic_energy_and_motion": "O 77%; turns P₂O₇ groups"}, {"frequency_cm-1": 182, "symmetry": "Ag", "area_percent_of_strongest": null, "kinetic_energy_and_motion": "O 64%, P 24%"}, {"frequency_cm-1": 189, "symmetry": "Ag", "area_percent_of_strongest": null, "kinetic_energy_and_motion": "O 62%, P 19%"}, {"frequency_cm-1": 232, "symmetry": "Ag", "area_percent_of_strongest": null, "kinetic_energy_and_motion": "O 75%, Cu 20%; bends P₂O₇ groups"}, {"frequency_cm-1": 261, "symmetry": "Ag", "area_percent_of_strongest": null, "kinetic_energy_and_motion": "Cu 43%, O 42%, P 15%"}, {"frequency_cm-1": 276, "symmetry": "Ag", "area_percent_of_strongest": null, "kinetic_energy_and_motion": "O 92%; bends P₂O₇ groups"}, {"frequency_cm-1": 318, "symmetry": "Ag", "area_percent_of_strongest": null, "kinetic_energy_and_motion": "O 63%, Cu 32%"}, {"frequency_cm-1": 344, "symmetry": "Ag", "area_percent_of_strongest": null, "kinetic_energy_and_motion": "O 83%; bends P₂O₇ groups"}, {"frequency_cm-1": 353, "symmetry": "Ag", "area_percent_of_strongest": null, "kinetic_energy_and_motion": "O 76%; bends P₂O₇ groups"}, {"frequency_cm-1": 375, "symmetry": "Ag", "area_percent_of_strongest": null, "kinetic_energy_and_motion": "O 90%; bends P₂O₇ groups"}, {"frequency_cm-1": 471, "symmetry": "Ag", "area_percent_of_strongest": null, "kinetic_energy_and_motion": "O 82%, P 17%; bends P₂O₇ groups"}, {"frequency_cm-1": 492, "symmetry": "Ag", "area_percent_of_strongest": null, "kinetic_energy_and_motion": "O 81%, P 19%; bends P₂O₇ groups"}, {"frequency_cm-1": 495, "symmetry": "Ag", "area_percent_of_strongest": null, "kinetic_energy_and_motion": "O 84%; bends P₂O₇ groups"}, {"frequency_cm-1": 514, "symmetry": "Ag", "area_percent_of_strongest": null, "kinetic_energy_and_motion": "O 76%, P 24%; bends P₂O₇ groups"}, {"frequency_cm-1": 568, "symmetry": "Ag", "area_percent_of_strongest": null, "kinetic_energy_and_motion": "O 73%, P 24%; bends P₂O₇ groups"}, {"frequency_cm-1": 579, "symmetry": "Ag", "area_percent_of_strongest": null, "kinetic_energy_and_motion": "O 63%, P 31%; bends P₂O₇ groups"}, {"frequency_cm-1": 624, "symmetry": "Ag", "area_percent_of_strongest": null, "kinetic_energy_and_motion": "O 87%; bends P₂O₇ groups"}, {"frequency_cm-1": 779, "symmetry": "Ag", "area_percent_of_strongest": null, "kinetic_energy_and_motion": "O 60%, P 40%; stretches P–O symmetrically"}, {"frequency_cm-1": 898, "symmetry": "Ag", "area_percent_of_strongest": null, "kinetic_energy_and_motion": "O 79%, P 21%; stretches P–O antisymmetrically"}, {"frequency_cm-1": 968, "symmetry": "Ag", "area_percent_of_strongest": null, "kinetic_energy_and_motion": "O 93%; stretches P–O"}, {"frequency_cm-1": 1012, "symmetry": "Ag", "area_percent_of_strongest": null, "kinetic_energy_and_motion": "O 62%, P 38%; stretches P–O antisymmetrically"}, {"frequency_cm-1": 1027, "symmetry": "Ag", "area_percent_of_strongest": null, "kinetic_energy_and_motion": "O 62%, P 38%; stretches P–O antisymmetrically"}, {"frequency_cm-1": 1047, "symmetry": "Ag", "area_percent_of_strongest": null, "kinetic_energy_and_motion": "O 71%, P 29%; stretches P–O"}, {"frequency_cm-1": 1131, "symmetry": "Ag", "area_percent_of_strongest": null, "kinetic_energy_and_motion": "O 58%, P 42%; stretches P–O antisymmetrically"}, {"frequency_cm-1": 1214, "symmetry": "Ag", "area_percent_of_strongest": null, "kinetic_energy_and_motion": "O 57%, P 43%; stretches P–O antisymmetrically"}], "optical_modes_by_where_symmetry_allows_them": {"Raman": "33Ag", "infrared": "30Au"}, "mean_electronic_permittivity_in_PBEsol": null}, "structure": {"cell": {"a": 5.225, "b": 7.424, "c": 7.598, "alpha": 103.07, "beta": 91.39, "gamma": 95.76}, "sites": [["Ba", "2i", 0.1943, 0.2764, 0.4267], ["Cu", "2i", 0.18, 0.1441, 0.9017], ["P", "2i", 0.2886, 0.6885, 0.902], ["P", "2i", 0.3108, 0.7662, 0.283], ["O", "2i", 0.0874, 0.888, 0.295], ["O", "2i", 0.0911, 0.8326, 0.9163], ["O", "2i", 0.2183, 0.5234, 0.75], ["O", "2i", 0.274, 0.6205, 0.0898], ["O", "2i", 0.2986, 0.6563, 0.4275], ["O", "2i", 0.4279, 0.1189, 0.711], ["O", "2i", 0.4365, 0.2191, 0.1012]], "relaxed_in": "r²SCAN", "starting_structure": "a measured one from the Crystallography Open Database"}, "ground_state": {"method": "r²SCAN", "program": "dft", "energy_above_hull_meV_per_atom": 0, "magnetic_order": "antiferromagnetic"}, "notes_on_the_results": {"notes": ["By the unsettled areas, the line of largest area, at 492 cm⁻¹ and of symmetry Ag, has an efficiency of 1912 × 10⁻⁹ per cm and steradian, and 31% of the area of all the lines. Together, they have 6172 × 10⁻⁹ per cm and steradian.", "In the vibration at 492 cm⁻¹, with the largest move of an atom taken as 0.1 Å, the first-order changes of length include 0.00 to +0.04 Å for P–O (1.49 to 1.62 Å long, and changing most at 1.61), +0.02 to +0.09 Å for Cu–O (1.94 to 2.00 Å long, and changing most at 2.00) and −0.08 to +0.07 Å for Ba–O (2.70 to 3.17 Å long, and changing most at 2.82).", "For the three strongest lines by the unsettled areas, the sites with at least 15% of the kinetic energy are: O1 (18%) in the Ag line at 492 cm⁻¹; O7 (27%) and O2 (23%) in the Ag line at 141 cm⁻¹; O5 (42%) and O2 (15%) in the Ag line at 344 cm⁻¹. An element's sites are numbered in the structure's order.", "With a least direct gap of only 1.01 eV in PBEsol, the Raman strengths are rough, and in our test a gap of 1.2 eV gave ZnO the wrong strongest line. They grow fast as a gap narrows, so any error in the gap shows in them, and a laser of 2.33 eV that is near the real gap, or above it, gives other strengths, by resonance.", "A separate calculation of its harmonic spectrum, by frozen waves, found no imaginary mode at its own wavevectors.", "The remaining notes are on the crystal's structure and ground state.", "Without a U, the gap in r²SCAN of a compound with moments on an open d shell can be several times too narrow."]}, "run_times": {"this_property": ["r²SCAN finite-difference Γ-point phonons with their ground state (44 atoms, 36 k-points, spin-polarised): 3.3 h on 16 vCPUs (AMD EPYC).", "PBEsol single point, 2 runs (44 atoms, spin-polarised): 16 s (18 k-points) and 36 s (80 k-points) on 16 vCPUs (AMD EPYC).", "PBEsol DFPT Raman tensors and χ⁽²⁾ with their ground state (44 atoms, 3×3×3 k-mesh, 4×4×4 k-mesh for the field's response in a reduced basis, spin-polarised): 89 min on 32 vCPUs (AMD EPYC).", "PBEsol single point with band energies, 3 runs (44 atoms, 80 k-points, spin-polarised): from 62 s (bands at 30 k-points) to 2.5 min (bands at 155 k-points) on 16 vCPUs (AMD EPYC), summing to 4.7 min.", "Together these used 103 vCPU-hours."]}}